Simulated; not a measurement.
{"formula": "MgHgSe2", "space_group": "P3m1", "property": "dielectric response", "method": {"name": "r²SCAN perturbation theory for the field, and r²SCAN+rVV10 finite displacements for the vibrations, at 0 K", "program": "dft", "known_error": "In our tests against measurements, in r²SCAN, electronic permittivities of main-group and closed-shell compounds were typically 4% too high (65 crystals), and static ones under 20 were 4% off (85, mostly measured at room temperature)."}, "notes": ["In our tests on crystals that have gaps under 1.5 eV and no Pb or Bi, the electronic permittivity was up to 40% off.", "The indices and the reflectance, at normal incidence, hold well below the gap and above the vibrations, and the polarisability is by Clausius and Mossotti's relation. A single permittivity is a mean over directions, and the single index and the reflectance follow from the mean electronic permittivity. The principal indices are listed lowest first, and the birefringence is their spread.", "Tensors have x along a and y in the plane of a and b, and a Born tensor is that of the atom at its site's listed position, with a row for each direction of the field. An element's sites are numbered in the structure's order.", "The listed frequencies are harmonic, at Γ and transverse, with each degenerate set given once. Stability away from Γ wasn't calculated.", "The static permittivity is for a cell that keeps its shape, so it leaves out any part from a piezoelectric strain.", "The values leave out spin–orbit coupling.", "The remaining notes are on the crystal's structure and ground state.", "Without spin–orbit coupling, a narrow gap in r²SCAN+rVV10 of a compound of Sb, Te, Hg or Tl can be too wide as well as too narrow."], "caution": "Some of these results are doubtful; see the notes after them.", "structure": {"cell": {"a": 4.279, "c": 6.94}, "sites": [["Mg", "1a", 0, 0, 0], ["Hg", "1b", "1/3", "2/3", 0.4892], ["Se", "1a", 0, 0, 0.6283], ["Se", "1b", "1/3", "2/3", 0.106]], "relaxed_in": "r²SCAN+rVV10", "starting_structure": "a calculated one from the Open Quantum Materials Database"}, "values": {"static_permittivity": 12.4, "electronic_permittivity": 6.97, "ionic_permittivity": 5.39, "refractive_index": 2.64, "principal_refractive_indices": [2.534, 2.693, 2.693], "birefringence": 0.159, "reflectance_below_the_gap": 0.203, "electronic_polarisability_Å3_per_formula_unit": 17.5, "static_permittivity_tensor": [[13.2, 0, 0], [0, 13.2, 0], [0, 0, 10.8]], "electronic_permittivity_tensor": [[7.25, 0, 0], [0, 7.25, 0], [0, 0, 6.42]], "born_charges_e": [{"site": "Mg", "mean": 1.95, "tensor": [[1.78, 0, 0], [0, 1.78, 0], [0, 0, 2.31]]}, {"site": "Hg", "mean": 2.66, "tensor": [[2.82, 0, 0], [0, 2.82, 0], [0, 0, 2.33]]}, {"site": "Se1", "mean": -2.59, "tensor": [[-2.71, 0, 0], [0, -2.71, 0], [0, 0, -2.35]]}, {"site": "Se2", "mean": -2.02, "tensor": [[-1.89, 0, 0], [0, -1.89, 0], [0, 0, -2.29]]}], "infrared_active_frequencies_cm-1": [31, 116, 138, 171, 271, 276], "permittivity_that_each_adds": [1.29, 0.66, 1.95, 0.23, 0.57, 0.7], "other_optical_frequencies_cm-1": [], "highest_polar_longitudinal_frequency_cm-1": 308}, "ground_state": {"method": "r²SCAN+rVV10", "program": "dft", "energy_above_hull_meV_per_atom": 38, "magnetic_order": "none"}, "notes_on_the_results": {"notes": ["The least direct gap is only 0.67 eV in r²SCAN, whose gaps are usually too narrow, so the electronic permittivity and the figures that follow from it may be too large. In our tests r²SCAN's ε∞ was 7% above measurement in GaAs, but 29% in Cu₂O, whose band edge has d states.", "Of the 5.39 that the ions add to the mean permittivity, 1.95 comes from the vibration at 138 cm⁻¹ (kinetic energy 79% Se and 21% Hg), 1.29 from that at 31 cm⁻¹ (57% Se, 26% Hg and 17% Mg) and 0.70 from that at 276 cm⁻¹ (76% Mg and 24% Se). The polar vibrations' mean frequency, weighted by what each adds and taken over inverse squares, is 60 cm⁻¹.", "The lowest optical vibration's kinetic energy is 57% Se, 26% Hg and 17% Mg, and the highest one's 76% Mg and 24% Se."]}, "run_times": {"this_property": ["r²SCAN+rVV10 finite-difference Γ-point phonons with their ground state (4 atoms, 450 k-points): 31 s on 16 vCPUs (AMD EPYC).", "r²SCAN DFPT permittivity and Born charges with their ground state (4 atoms, 450 k-points, further k-points of its own for the field's response): 24 s on 16 vCPUs (AMD EPYC).", "Together these used 15 vCPU-minutes."]}}